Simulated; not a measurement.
{"material": "amorphous SiO₂/largely crystalline HfO₂ with an oxide layer of 50% B and 50% Y", "family": "dipole layers between amorphous silica and largely crystalline hafnia", "design": {"dopant": "B", "codopant": "Y", "share": 50}, "added_cations_1e14_per_cm2": {"B": 3.63, "Y": 3.63}, "method": "Learned potentials made this structure. NEP89 quenched the two films, and PET-MAD relaxed them, and then, with every mass set to 25 u, melted the middle of the stack at 5000 K, held it at 3200 K for 4.5 ps, cooled it to 1400 K in 9 ps and then to 100 K, and relaxed it. r²SCAN at 500 eV (PAW, Γ point, dipole correction) then relaxed it for up to 12 steps, towards 0.12 eV/Å. Atoms tagged 0 stayed where the potentials put them, and those tagged 2 moved as one body. The undoped stacks' and crystalline oxides' values were calculated beforehand in the DFT code, with the same PAW files. A threshold shift is the vacuum step of a blank, which is the same stack with a layer of HfO₂, less this stack's.", "check_against_measurements": "This method missed its check: for six elements, differences between mean shifts were 0.32 V off, where 0.25 was allowed and predicting no change gives 0.44. That supports a large change's direction, and not its size. The other quantities are unchecked. No measured shift was compared for B. Measured with Y alone, in other stacks: −0.14 V for 0.1 nm of its oxide, and −0.22 V for 0.7 nm (Zheng et al., IEEE Transactions on Electron Devices, 2022).", "limits": "There is no silicon channel, gate metal or fixed charge, and the layer was put at the interface by hand. The potentials have no explicit long-range electrostatics. PET-MAD's energies favour large dipoles more than r²SCAN's do, so it probably exaggerates differences between layers. The slab's free faces can set its gap. The melt's height is fixed by an assumed volume for each oxide, which the added thickness mostly repeats.", "note": "This is one small glass. Its step scatters from glass to glass by 0.6 to 1.2 V, depending on the layer, so only the mean of many is a prediction. A state's shares are as the DFT code divides it among the atoms, and another division would give other shares.", "zero_of_the_shifts": "The blank only adds HfO₂ to HfO₂, which should shift nothing, yet its vacuum step lies 0.26 ± 0.05 V from that of the stack with no layer, for an unknown cause. So the zero of these shifts is unsure by about that much, and those from the blank were mostly more negative than the measured ones. This layer's mean shift is negative from the blank and positive from the stack with no layer, so the calculation doesn't show which way it moves a threshold.", "threshold_shift_of_all_cells_V": {"mean": -0.194, "standard_error": 0.08, "cells": 128, "mean_from_the_stack_with_no_layer": 0.071}, "r2SCAN": {"vacuum_step_hafnia_less_silica_eV": -1.13, "slab_gap_eV": 3.797, "highest_filled_state_shares": {"Si": 0.0, "O": 0.93, "Hf": 0.04, "Y": 0.02, "B": 0.0}, "lowest_empty_state_shares": {"Si": 0.0, "O": 0.43, "Hf": 0.57, "Y": 0.0, "B": 0.0}, "threshold_shift_V": -0.378, "largest_force_left_eV_per_angstrom": 0.105, "dopants": {"B": {"effective_coordination_number": 2.95, "oxygen_bond_angstrom": 1.367, "share_of_its_oxygens_on_Si": 0.25, "share_of_its_oxygens_on_Hf": 0.58}, "Y": {"effective_coordination_number": 5.62, "oxygen_bond_angstrom": 2.286, "share_of_its_oxygens_on_Si": 0.2, "share_of_its_oxygens_on_Hf": 0.7}}, "Si_O_Si_bridges": 45, "oxygens_on_one_Si": 6, "O_O_bonds": 0}, "structure_from_the_learned_potentials": {"cell_angstrom": [10.5, 10.5, 29.0], "elements": "Si O O O O O O Si O Si O O Si O Si Si O O O O O O O Si O Si Si Si O Si O O Si O Si O O O Si Si O O O O O O Si Si O O O O O O Si Si O O O O O Si Si O O O O Si O Si O Si O Hf Hf O Hf Hf Hf O O Hf Hf O O Hf Hf O Hf O O O O O O O Hf O Hf Hf O O O Hf O O O O O O Hf O O Hf O O O Hf O O O Hf O O O Hf O Hf O O O O O O O Hf Hf O Hf Hf O O O O O O Y B O O O B Y Y O O O Y O B O B O O", "tags": "00010101010100010110011010101001110000010110100111100011001011001011111012222121222122121121212221111221221122111111122222211221112121211221211111111111111111111111", "positions_angstrom": [[4.192, 7.309, 6.36], [10.113, 2.678, 7.036], [5.676, 0.878, 5.238], [4.144, 4.61, 12.253], [7.445, 2.252, 6.744], [3.994, 7.149, 12.298], [2.158, 2.069, 6.515], [4.936, 8.466, 12.119], [2.629, 6.923, 6.133], [1.148, 2.03, 12.566], [1.363, 6.406, 8.461], [2.227, 5.872, 10.882], [7.486, 5.762, 8.695], [6.693, 7.176, 8.582], [5.198, 10.013, 6.058], [8.364, 0.29, 9.906], [8.448, 8.192, 6.494], [7.67, 5.371, 10.243], [8.792, 7.531, 11.423], [10.499, 6.681, 6.093], [5.989, 3.708, 5.371], [3.532, 2.852, 10.513], [0.652, 8.039, 10.428], [3.377, 1.341, 7.311], [0.059, 8.779, 12.891], [1.363, 6.176, 6.833], [0.858, 9.697, 13.938], [5.959, 2.256, 6.121], [7.026, 0.635, 13.465], [1.162, 3.162, 7.197], [6.44, 9.789, 7.079], [8.806, 5.098, 12.589], [1.013, 6.493, 10.022], [9.499, 10.163, 10.931], [8.837, 1.728, 7.341], [5.156, 6.067, 6.001], [8.263, 9.516, 8.897], [6.666, 4.734, 7.741], [5.213, 7.354, 9.198], [8.859, 3.548, 13.063], [4.788, 8.552, 5.454], [5.369, 2.258, 12.268], [4.674, 6.01, 9.969], [4.737, 2.256, 7.221], [7.042, 0.656, 10.779], [1.644, 3.34, 8.752], [6.424, 5.077, 6.147], [6.823, 1.504, 12.17], [8.012, 2.643, 12.058], [2.688, 2.469, 12.968], [0.035, 3.165, 13.061], [8.926, 6.031, 8.011], [8.643, 1.626, 8.949], [3.774, 10.405, 6.727], [3.978, 3.016, 12.056], [8.871, 5.914, 11.204], [4.245, 7.67, 7.958], [7.83, 5.786, 5.646], [5.348, 8.415, 10.51], [1.404, 4.589, 6.51], [4.394, 3.478, 15.378], [9.979, 8.668, 11.381], [8.938, 6.659, 6.501], [8.978, 0.225, 6.729], [0.712, 0.744, 13.446], [2.813, 1.052, 8.808], [10.259, 5.569, 10.453], [2.25, 2.236, 9.776], [1.173, 1.814, 10.946], [3.77, 5.879, 11.325], [5.823, 8.354, 13.532], [8.029, 9.513, 7.287], [6.658, 10.296, 18.686], [9.636, 1.533, 23.335], [4.388, 9.366, 22.234], [0.89, 7.927, 23.758], [6.137, 1.531, 23.335], [2.742, 3.134, 19.534], [9.636, 6.782, 23.334], [4.39, 9.3, 20.051], [2.638, 8.25, 21.941], [7.886, 9.369, 22.237], [2.638, 6.779, 23.331], [4.291, 4.249, 20.143], [0.884, 5.486, 23.7], [0.887, 4.116, 22.232], [9.258, 6.85, 20.077], [7.882, 5.489, 23.707], [2.782, 10.253, 19.288], [0.904, 9.796, 20.141], [7.888, 2.681, 23.761], [5.88, 1.583, 16.484], [6.138, 3.002, 21.946], [6.371, 5.579, 14.966], [7.889, 7.93, 23.762], [4.387, 7.927, 23.76], [7.886, 4.119, 22.235], [8.358, 8.846, 20.052], [5.434, 7.179, 15.204], [5.559, 1.383, 18.59], [0.711, 7.04, 20.229], [2.638, 2.999, 21.94], [4.385, 2.678, 23.76], [6.031, 8.369, 18.834], [7.882, 0.24, 23.71], [9.625, 0.28, 21.75], [0.135, 2.875, 17.428], [4.749, 6.832, 19.493], [0.89, 2.678, 23.759], [2.633, 0.275, 21.749], [2.686, 6.911, 19.749], [5.45, 5.246, 17.436], [2.4, 8.373, 18.39], [3.759, 1.673, 16.028], [2.441, 9.38, 13.966], [1.759, 5.036, 15.768], [3.419, 3.094, 17.682], [0.888, 9.366, 22.233], [9.636, 8.254, 21.946], [6.133, 0.278, 21.75], [0.884, 0.236, 23.702], [4.387, 4.116, 22.233], [2.634, 5.525, 21.748], [8.955, 1.648, 19.326], [4.239, 0.281, 14.597], [6.138, 6.779, 23.334], [6.131, 5.528, 21.748], [6.06, 5.115, 19.371], [6.447, 3.162, 18.606], [0.804, 3.79, 20.055], [4.388, 0.236, 23.705], [9.867, 6.379, 18.195], [6.138, 8.252, 21.946], [2.421, 5.614, 18.284], [9.625, 5.529, 21.749], [9.493, 3.454, 19.129], [9.608, 10.305, 19.456], [9.637, 3.003, 21.946], [2.638, 1.53, 23.332], [3.591, 4.887, 16.6], [4.387, 5.485, 23.704], [3.915, 1.545, 19.853], [8.118, 4.61, 20.099], [8.49, 3.423, 14.62], [9.849, 6.003, 15.916], [3.904, 0.354, 17.607], [6.628, 10.316, 15.332], [9.804, 9.749, 16.287], [3.595, 6.84, 15.832], [1.676, 1.7, 16.138], [6.049, 8.354, 16.726], [3.603, 10.042, 13.647], [0.059, 3.854, 15.473], [6.686, 3.801, 16.162], [10.051, 9.64, 17.629], [1.526, 1.4, 18.59], [8.679, 4.484, 17.348], [1.341, 7.079, 16.732], [7.282, 6.813, 19.126], [1.137, 1.927, 17.38], [0.396, 9.274, 15.463], [9.353, 5.682, 17.126], [8.699, 10.22, 15.746], [4.122, 9.859, 12.379]]}, "structure_after_r2SCAN": {"cell_angstrom": [10.5, 10.5, 29.0], "elements": "Si O O O O O O Si O Si O O Si O Si Si O O O O O O O Si O Si Si Si O Si O O Si O Si O O O Si Si O O O O O O Si Si O O O O O O Si Si O O O O O Si Si O O O O Si O Si O Si O Hf Hf O Hf Hf Hf O O Hf Hf O O Hf Hf O Hf O O O O O O O Hf O Hf Hf O O O Hf O O O O O O Hf O O Hf O O O Hf O O O Hf O O O Hf O Hf O O O O O O O Hf Hf O Hf Hf O O O O O O Y B O O O B Y Y O O O Y O B O B O O", "tags": "00010101010100010110011010101001110000010110100111100011001011001011111012222121222122121121212221111221221122111111122222211221112121211221211111111111111111111111", "positions_angstrom": [[4.192, 7.309, 6.36], [10.113, 2.678, 7.036], [5.676, 0.878, 5.238], [4.085, 4.72, 12.217], [7.445, 2.252, 6.744], [4.082, 7.298, 12.238], [2.158, 2.069, 6.515], [5.074, 8.574, 12.003], [2.629, 6.923, 6.133], [1.262, 2.084, 12.5], [1.363, 6.406, 8.461], [2.21, 6.087, 10.926], [7.486, 5.762, 8.695], [6.693, 7.176, 8.582], [5.198, 10.013, 6.058], [8.335, 0.302, 9.895], [8.448, 8.192, 6.494], [7.682, 5.393, 10.249], [8.799, 7.57, 11.428], [10.499, 6.681, 6.093], [5.989, 3.708, 5.371], [3.59, 2.924, 10.451], [0.574, 8.13, 10.285], [3.377, 1.341, 7.311], [0.179, 8.811, 12.775], [1.363, 6.176, 6.833], [1.024, 9.774, 13.734], [5.959, 2.256, 6.121], [7.096, 0.801, 13.423], [1.162, 3.162, 7.197], [6.44, 9.789, 7.079], [8.907, 5.114, 12.55], [0.998, 6.583, 9.999], [9.458, 10.214, 10.941], [8.837, 1.728, 7.341], [5.156, 6.067, 6.001], [8.263, 9.516, 8.897], [6.666, 4.734, 7.741], [5.213, 7.354, 9.198], [8.98, 3.53, 12.898], [4.788, 8.552, 5.454], [5.476, 2.438, 12.169], [4.652, 6.035, 9.964], [4.737, 2.256, 7.221], [6.997, 0.673, 10.733], [1.644, 3.34, 8.752], [6.424, 5.077, 6.147], [6.876, 1.585, 12.092], [8.128, 2.659, 11.878], [2.808, 2.501, 12.915], [0.173, 3.263, 12.883], [8.926, 6.031, 8.011], [8.643, 1.626, 8.949], [3.774, 10.405, 6.727], [4.055, 3.132, 11.982], [8.89, 5.961, 11.184], [4.245, 7.67, 7.958], [7.83, 5.786, 5.646], [5.426, 8.468, 10.4], [1.404, 4.589, 6.51], [4.592, 3.833, 14.895], [9.967, 8.719, 11.326], [8.938, 6.659, 6.501], [8.978, 0.225, 6.729], [0.767, 0.812, 13.334], [2.813, 1.052, 8.808], [10.273, 5.629, 10.428], [2.311, 2.264, 9.752], [1.267, 1.804, 10.908], [3.76, 6.017, 11.329], [6.033, 8.482, 13.326], [8.029, 9.513, 7.287], [6.978, 10.791, 18.002], [9.97, 1.984, 22.876], [4.722, 9.818, 21.775], [1.224, 8.379, 23.299], [6.471, 1.983, 22.876], [3.045, 3.625, 19.069], [9.97, 7.234, 22.874], [4.79, 9.838, 19.612], [2.972, 8.701, 21.482], [8.22, 9.821, 21.778], [2.972, 7.231, 22.872], [4.619, 4.721, 19.687], [1.218, 5.938, 23.241], [1.221, 4.567, 21.773], [9.622, 7.3, 19.644], [8.216, 5.94, 23.248], [3.097, 10.68, 18.862], [1.215, 10.228, 19.711], [8.222, 3.133, 23.302], [6.06, 2.035, 16.098], [6.472, 3.453, 21.486], [6.758, 5.851, 14.546], [8.223, 8.382, 23.302], [4.721, 8.379, 23.3], [8.22, 4.57, 21.776], [8.56, 9.371, 19.634], [5.811, 7.398, 15.043], [5.804, 1.85, 18.162], [1.066, 7.473, 19.79], [2.972, 3.451, 21.481], [4.719, 3.13, 23.3], [6.467, 8.863, 18.571], [8.216, 0.691, 23.25], [9.959, 0.732, 21.291], [0.456, 3.336, 16.988], [5.126, 7.324, 19.11], [1.224, 3.129, 23.3], [2.967, 0.727, 21.29], [3.049, 7.254, 19.338], [5.708, 5.734, 16.947], [2.763, 8.747, 18.019], [3.976, 2.014, 15.568], [2.6, 9.494, 13.688], [1.978, 5.43, 15.405], [3.731, 3.443, 17.233], [1.222, 9.817, 21.774], [9.97, 8.705, 21.487], [6.467, 0.73, 21.29], [1.218, 0.688, 23.243], [4.721, 4.568, 21.773], [2.968, 5.976, 21.289], [9.255, 2.125, 18.871], [4.366, 0.422, 14.392], [6.472, 7.231, 22.875], [6.465, 5.98, 21.288], [6.38, 5.588, 18.896], [6.713, 3.628, 18.14], [1.115, 4.244, 19.621], [4.722, 0.688, 23.246], [10.238, 6.73, 17.798], [6.472, 8.704, 21.487], [2.784, 5.91, 17.932], [9.959, 5.98, 21.289], [9.826, 3.922, 18.67], [9.919, 10.803, 19.089], [9.971, 3.455, 21.487], [2.972, 1.982, 22.873], [3.828, 5.207, 16.14], [4.721, 5.937, 23.245], [4.185, 2.021, 19.426], [8.431, 5.019, 19.652], [8.671, 3.41, 14.464], [10.086, 6.522, 15.492], [4.169, 0.759, 17.205], [6.914, 10.616, 15.394], [10.058, 9.932, 16.013], [3.887, 7.174, 15.463], [1.925, 2.022, 15.746], [6.41, 8.66, 16.511], [3.773, 10.178, 13.437], [0.192, 4.379, 15.081], [6.938, 4.131, 15.78], [10.249, 9.923, 17.356], [1.772, 1.815, 18.187], [8.975, 4.936, 16.884], [1.699, 7.484, 16.344], [7.674, 7.232, 18.696], [1.407, 2.33, 16.964], [0.678, 9.378, 15.293], [9.636, 6.15, 16.703], [9.017, 10.388, 15.36], [4.313, 10.003, 12.183]]}, "run_times": ["melt and quench of 2 cells with the learned potential PET-MAD, 64 runs (164 atoms): 2,114 to 5,485 s each on 4 vCPUs (AMD EPYC, Intel Xeon).", "r²SCAN relaxation, 128 runs (164 atoms): 118 to 1,173 s each on 16 vCPUs (AMD EPYC, Intel Xeon).", "HSE06 single point, 4 runs (164 atoms): 602 to 1,145 s each on 16 vCPUs (Intel Xeon)."]}